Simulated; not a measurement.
{"formula": "Y3AuAl3Sn2", "space_group": "P-62m", "property": "orbital make-up of the electronic states", "method": {"name": "r²SCAN, with Löwdin's projections of the states", "program": "our DFT code", "known_error": "In our tests on 61 crystals, our DFT code and VASP agreed within 0.05 eV on a centre and 1 point on a share nine times in ten, but another choice of orbitals often changes a share by 10 to 60% of itself, and typically moves a centre by 0.1 eV, or by 0.3 for an early metal's d and 0.7 for a metal's p."}, "notes": ["Our DFT code projects the states on free atoms' orbitals, made orthogonal by Löwdin's method, and our own script averages over energy, so counts and shares are approximate.", "A shell's centre is the mean energy of the middle 80% of its filled states, over all its element's atoms, and its marks are the means around their 10% and 90% points. Its count includes its share of the bonds, so a formally empty shell has one too.", "Energies are from the Fermi level, and states are counted down to −12 eV, or −17 for Y 4d, Al 3p, Sn 5s and Sn 5p. A shell may have gaps between its marks, so its centre is a mean and needn't be a level. Weight in a distant band can pull a mark far out, and the centre too.", "Densities of states are of both spins, and are converged to about 5%, except beside narrow peaks and in dips. Those at the Fermi level are averaged over about 0.1 eV, so beside a steep edge they take in its tail.", "The rest of the states lies in shells that aren't named, such as most elements' outer s, or in no orbital, as between the atoms. Most metals' empty p shells aren't projected on, so their neighbours' counts and shares take in part of that weight.", "The d shell of Y is wide enough to take in part of the neighbours' states, so its weight in the filled states and at the Fermi level can be too high.", "These states are calculated without spin–orbit coupling, which would split Au 5d and Sn 5p."], "structure": {"cell": {"a": 7.323, "c": 4.351}, "sites": [["Y", "3f", 0.3995, 0, 0], ["Au", "1a", 0, 0, 0], ["Al", "3g", 0.7744, 0, 0.5], ["Sn", "2d", "1/3", "2/3", 0.5]], "relaxed_in": "r²SCAN", "starting_structure": "a calculated one from the Alexandria database"}, "values": {"filled_shells": {"Y 4d": {"electrons_per_atom": 2.2, "centre_eV": -2.52, "lower_mark_eV": -6.9, "upper_mark_eV": -0.3}, "Au 5d": {"electrons_per_atom": 9.5, "centre_eV": -6.05, "lower_mark_eV": -6.7, "upper_mark_eV": -4.8}, "Al 3p": {"electrons_per_atom": 2.3, "centre_eV": -3.66, "lower_mark_eV": -8.1, "upper_mark_eV": -1.0}, "Sn 5s": {"electrons_per_atom": 1.2, "centre_eV": -8.16, "lower_mark_eV": -9.4, "upper_mark_eV": -4.3}, "Sn 5p": {"electrons_per_atom": 3.0, "centre_eV": -2.98, "lower_mark_eV": -5.5, "upper_mark_eV": -1.3}}, "states_at_the_fermi_level_per_eV_per_atom": 0.45, "mean_states_per_eV_per_atom_in_ranges_from_the_fermi_level": {"−1.5 to 0 eV": 0.33, "−0.3 to 0 eV": 0.47, "0 to 0.3 eV": 0.46, "0 to 1.5 eV": 0.54}, "shares_at_the_fermi_level_percent": {"Y 4d": 52, "Al 3p": 18, "Sn 5p": 12, "Au 5d": 4, "Sn 5s": 1, "the rest": 12}, "states_at_the_fermi_level_per_eV_per_atom_of_its_element": {"Y 4d": 0.7, "Au 5d": 0.17, "Al 3p": 0.24, "Sn 5s": 0.027, "Sn 5p": 0.24}}, "ground_state": {"method": "r²SCAN", "program": "our DFT code", "energy_above_hull_meV_per_atom": 42, "magnetic_order": "none"}, "notes_on_the_results": {"notes": ["Within 1.5 eV of the Fermi level the density of states, per eV and atom and averaged over about 0.1 eV, is highest (1.02) at +1.20 eV. Within 1.5 eV of the Fermi level it is lowest (0.16) at −1.00 eV."]}, "run_times": {"this_property": ["Our DFT code, r²SCAN single point with density of states (9 atoms, 288 k-points, 1,815-point k-mesh for the density of states): 17 s on 16 vCPUs (Intel Xeon)."]}}